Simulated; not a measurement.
{"material": "amorphous SiZrO₄ on InP", "family": "amorphous insulators on silicon, germanium and other cubic channels", "design": {"channel": "InP", "host": "Si", "guest": "Zr", "share": 0.5, "nitrogen": 0}, "what": "one periodic stack of amorphous SiZrO₄ and InP(001), with two interfaces", "formula": "In48Zr25O112P40Si25", "method": "A stack is periodic, with two abrupt interfaces on InP(001), and has no native oxide, interlayer, hydrogen or fixed charge. Both of the channel's faces end in In. The insulator has just enough extra anions to take the electrons of the faces' cut bonds. The insulator was melted and quenched between the faces by the learned potential PET-MAD, with every mass set to 25 u, under restraints that keep the channel whole, its back bonds free of anions, the anions apart and the film unpolarised. Then r²SCAN relaxed it for up to about eight steps at one k-point, with the channel's inner planes held, and lined up the two sides by the potentials at their atoms. The insulator's edges are medians over 6 cells of the glass alone, which PET-MAD quenched and r²SCAN relaxed. They are from PBE0 with 1/ε∞ of exact exchange, in one snapshot of PET-MAD's zero-point and 300 K vibrations. The channel's edges are HSE06's at r²SCAN's lattice, with the valence edge raised as spin–orbit coupling raises r²SCAN's. The code is our DFT code, but for the channel's lattice and spin–orbit shift and the glass's ε∞, which are VASP's.", "check_against_measurements": {"summary": "This method failed its check, against internal photoemission from one group on 12 channels and photoemission from seven groups on silicon. Between channels, a change in the insulator's conduction edge over the channel's valence edge was 0.68 eV off (root mean square), where 0.5 was allowed and predicting no change gives 0.70. A change of insulator was 0.69 eV off for electrons, against 0.64, and 0.87 for holes, against 0.92. Without silica, both were about twice as far off as predicting no change. Against internal photoemission, the conduction edges of insulators other than silica lay 0.5 eV too low on silicon, on average, and 0.5 eV too high on germanium. Barriers for holes were 0.7 eV too high on average, and Al₂O₃'s and HfO₂'s on silicon 0.9 to 2.3 eV too high. Nine of the alloy channels weren't compared, SiGe among them. The channel's gap, which the barrier for electrons subtracts, is unchecked, as are the density, the permittivity and the bonds.", "properties": {}}, "caveats": ["The potential feels no long-range field, and it sets where the ions near the interface end up, and so the interface's dipole. Melting eight pairs again in r²SCAN moved their mean barriers by up to 0.7 eV, and the standard errors leave that out.", "A stack has a gap if r²SCAN gives it over 0.3 eV at its one k-point. The others are averaged in, and the mean is unsound if they are the majority.", "By our own rule, a cell is partly crystallised if its cations' strongest Bragg peak is over half a perfect crystal's. Glassy ones have 0.15 to 0.4 of it, and some lie between.", "The hybrid's gaps of these glasses can miss those of real films by about 2 eV either way. Silica's is 9.9 eV against a measured 8.9 (Afanas'ev and Stesmans, 2000)."], "this_stack": {"electron_barrier_ev": 2.572, "hole_barrier_ev": 3.406, "r2scan_gap_at_one_k_point_ev": 1.874}, "mean_of_all_stacks": {"electron_barrier_ev": 2.894, "hole_barrier_ev": 3.085, "percent_with_a_gap": 100.0}, "partly_crystallised": false, "strongest_bragg_peak_of_the_cations": 0.205, "mean_atom_of_the_channel_faces": {"bonds_to_insulator_anions": 2.438, "bonds_to_insulator_cations": 0.125, "bonds_along_the_face": 0.0, "share_with_under_four_bonds": 0.0}, "largest_force_left_ev_angstrom": 0.12, "quench_ps": 13.8, "structure_from_learned_potential": {"lattice_angstrom": [[11.81, 0.0, 0.0], [0.0, 11.81, 0.0], [0.0, 0.0, 33.344]], "sites_fractional": [["In", 0.0132, 0.0155, 0.4406], ["In", 0.2277, 0.251, 0.446], ["In", 0.0323, 0.4831, 0.4536], ["In", 0.2291, 0.7486, 0.4474], ["In", 0.4828, 0.9957, 0.4404], ["In", 0.7303, 0.2319, 0.4345], ["In", 0.5199, 0.5179, 0.4469], ["In", 0.7559, 0.7418, 0.4355], ["P", 0.1219, 0.3724, 0.3958], ["P", 0.3611, 0.1253, 0.3981], ["P", 0.1232, 0.8751, 0.3985], ["P", 0.3705, 0.6241, 0.4046], ["P", 0.6216, 0.3818, 0.3983], ["P", 0.8778, 0.1245, 0.3961], ["P", 0.6231, 0.8719, 0.3989], ["P", 0.8902, 0.6084, 0.4022], ["In", 0.9993, 0.2506, 0.3524], ["In", 0.2489, 0.9975, 0.3537], ["In", 0.997, 0.7465, 0.3554], ["In", 0.2535, 0.4995, 0.3556], ["In", 0.4931, 0.2471, 0.3555], ["In", 0.7481, 0.9958, 0.354], ["In", 0.4942, 0.7449, 0.356], ["In", 0.754, 0.5021, 0.3549], ["P", 0.125, 0.125, 0.3099], ["P", 0.375, 0.375, 0.3099], ["P", 0.125, 0.625, 0.3099], ["P", 0.375, 0.875, 0.3099], ["P", 0.625, 0.125, 0.3099], ["P", 0.875, 0.375, 0.3099], ["P", 0.625, 0.625, 0.3099], ["P", 0.875, 0.875, 0.3099], ["In", 0.0, 0.0, 0.2656], ["In", 0.25, 0.25, 0.2656], ["In", 0.0, 0.5, 0.2656], ["In", 0.25, 0.75, 0.2656], ["In", 0.5, 0.0, 0.2656], ["In", 0.75, 0.25, 0.2656], ["In", 0.5, 0.5, 0.2656], ["In", 0.75, 0.75, 0.2656], ["P", 0.125, 0.375, 0.2214], ["P", 0.375, 0.125, 0.2214], ["P", 0.125, 0.875, 0.2214], ["P", 0.375, 0.625, 0.2214], ["P", 0.625, 0.375, 0.2214], ["P", 0.875, 0.125, 0.2214], ["P", 0.625, 0.875, 0.2214], ["P", 0.875, 0.625, 0.2214], ["In", 0.0, 0.25, 0.1771], ["In", 0.25, 0.0, 0.1771], ["In", 0.0, 0.75, 0.1771], ["In", 0.25, 0.5, 0.1771], ["In", 0.5, 0.25, 0.1771], ["In", 0.75, 0.0, 0.1771], ["In", 0.5, 0.75, 0.1771], ["In", 0.75, 0.5, 0.1771], ["P", 0.125, 0.125, 0.1328], ["P", 0.375, 0.375, 0.1328], ["P", 0.125, 0.625, 0.1328], ["P", 0.375, 0.875, 0.1328], ["P", 0.625, 0.125, 0.1328], ["P", 0.875, 0.375, 0.1328], ["P", 0.625, 0.625, 0.1328], ["P", 0.875, 0.875, 0.1328], ["In", 0.9951, 0.0073, 0.0881], ["In", 0.2426, 0.2607, 0.088], ["In", 0.9973, 0.5087, 0.0864], ["In", 0.2452, 0.7577, 0.0876], ["In", 0.4998, 0.9996, 0.0903], ["In", 0.7519, 0.249, 0.0897], ["In", 0.4974, 0.5028, 0.0873], ["In", 0.7484, 0.753, 0.0886], ["P", 0.1217, 0.3879, 0.0396], ["P", 0.374, 0.1279, 0.0502], ["P", 0.1168, 0.8825, 0.0438], ["P", 0.3837, 0.648, 0.0433], ["P", 0.6184, 0.3617, 0.0475], ["P", 0.8783, 0.1384, 0.0423], ["P", 0.632, 0.8869, 0.0457], ["P", 0.8752, 0.6408, 0.0416], ["In", 0.986, 0.2654, 0.9922], ["In", 0.2314, 0.0289, 0.0061], ["In", 0.9797, 0.7893, 0.9936], ["In", 0.2711, 0.5056, 0.0035], ["In", 0.5117, 0.2094, 0.9992], ["In", 0.762, 0.0016, 0.9994], ["In", 0.5041, 0.7832, 0.9982], ["In", 0.7482, 0.4938, 0.0114], ["O", 0.9118, 0.907, 0.4723], ["O", 0.43, 0.0621, 0.8259], ["O", 0.537, 0.0429, 0.6427], ["O", 0.6888, 0.7121, 0.849], ["O", 0.1957, 0.407, 0.6907], ["O", 0.5603, 0.5607, 0.688], ["O", 0.6789, 0.1933, 0.8099], ["Zr", 0.3896, 0.856, 0.5195], ["O", 0.3312, 0.9435, 0.5646], ["O", 0.1363, 0.1751, 0.9804], ["O", 0.564, 0.9504, 0.7124], ["Si", 0.9272, 0.1823, 0.887], ["O", 0.7082, 0.9423, 0.7729], ["O", 0.3145, 0.6922, 0.7348], ["O", 0.51, 0.6075, 0.6111], ["O", 0.3079, 0.4927, 0.8629], ["O", 0.1338, 0.0445, 0.5541], ["O", 0.8692, 0.3465, 0.5528], ["Si", 0.3056, 0.3319, 0.6743], ["O", 0.0804, 0.7518, 0.5898], ["O", 0.9695, 0.1279, 0.7018], ["Zr", 0.0783, 0.8518, 0.6346], ["O", 0.9211, 0.8929, 0.5555], ["O", 0.1204, 0.8618, 0.8336], ["O", 0.5687, 0.3376, 0.765], ["O", 0.5736, 0.2097, 0.6913], ["O", 0.9624, 0.1125, 0.7831], ["Si", 0.029, 0.3841, 0.8501], ["O", 0.2923, 0.7939, 0.9247], ["O", 0.7111, 0.8094, 0.7018], ["Zr", 0.5058, 0.2164, 0.8039], ["O", 0.2338, 0.4619, 0.7905], ["O", 0.4538, 0.7077, 0.537], ["O", 0.4101, 0.8591, 0.7911], ["O", 0.0321, 0.5068, 0.5471], ["O", 0.1939, 0.9676, 0.6249], ["O", 0.5364, 0.2373, 0.5295], ["O", 0.6319, 0.5248, 0.9622], ["O", 0.3537, 0.3376, 0.5533], ["Si", 0.0725, 0.3971, 0.7131], ["Si", 0.0847, 0.1457, 0.5265], ["Zr", 0.578, 0.3843, 0.7042], ["Zr", 0.8226, 0.0121, 0.5873], ["O", 0.5714, 0.7254, 0.764], ["O", 0.0149, 0.465, 0.81], ["O", 0.8476, 0.2695, 0.7467], ["O", 0.5847, 0.7504, 0.9451], ["Zr", 0.6383, 0.1977, 0.6317], ["O", 0.9605, 0.7021, 0.8474], ["Si", 0.5241, 0.4404, 0.9575], ["Zr", 0.659, 0.1969, 0.9137], ["Zr", 0.0454, 0.0133, 0.8261], ["O", 0.4207, 0.966, 0.9002], ["O", 0.5106, 0.9777, 0.5062], ["Si", 0.8812, 0.2706, 0.5124], ["Si", 0.3663, 0.2671, 0.5961], ["O", 0.777, 0.4577, 0.8221], ["O", 0.1814, 0.0537, 0.7904], ["O", 0.0877, 0.523, 0.7376], ["O", 0.1285, 0.66, 0.7994], ["O", 0.3498, 0.9552, 0.72], ["O", 0.6538, 0.1152, 0.9679], ["O", 0.9367, 0.2813, 0.8509], ["O", 0.4864, 0.7582, 0.6724], ["O", 0.9355, 0.2502, 0.9292], ["O", 0.6579, 0.6538, 0.557], ["O", 0.2303, 0.0036, 0.9429], ["Si", 0.3257, 0.4812, 0.9102], ["O", 0.9727, 0.4101, 0.6817], ["O", 0.7185, 0.4621, 0.7318], ["O", 0.1247, 0.2622, 0.5461], ["O", 0.6163, 0.1111, 0.4546], ["O", 0.8272, 0.5507, 0.5242], ["Zr", 0.5981, 0.8835, 0.6467], ["Si", 0.7266, 0.64, 0.5162], ["O", 0.1265, 0.7427, 0.6768], ["Zr", 0.7393, 0.3473, 0.782], ["O", 0.9471, 0.9672, 0.645], ["O", 0.5256, 0.1685, 0.8775], ["O", 0.3784, 0.314, 0.8218], ["O", 0.657, 0.6175, 0.4743], ["O", 0.092, 0.7126, 0.955], ["O", 0.6914, 0.3601, 0.6537], ["O", 0.7748, 0.5763, 0.8987], ["O", 0.8087, 0.6162, 0.6804], ["O", 0.0917, 0.6387, 0.4761], ["O", 0.7295, 0.3375, 0.8982], ["O", 0.5659, 0.3124, 0.9496], ["Zr", 0.5542, 0.8014, 0.8255], ["O", 0.788, 0.7617, 0.503], ["Zr", 0.4443, 0.0923, 0.6952], ["Si", 0.4346, 0.3098, 0.5117], ["Si", 0.116, 0.5309, 0.7866], ["O", 0.8733, 0.4146, 0.9767], ["O", 0.7418, 0.9052, 0.6186], ["Si", 0.8817, 0.0609, 0.6736], ["O", 0.2241, 0.7935, 0.5101], ["O", 0.1153, 0.1268, 0.4782], ["O", 0.0652, 0.29, 0.7423], ["O", 0.7808, 0.0156, 0.7024], ["O", 0.2756, 0.3662, 0.9277], ["O", 0.6881, 0.1226, 0.5779], ["Si", 0.9616, 0.1942, 0.7452], ["Zr", 0.8279, 0.47, 0.6588], ["O", 0.2954, 0.1426, 0.8787], ["O", 0.1578, 0.3344, 0.848], ["O", 0.2932, 0.3487, 0.6258], ["O", 0.306, 0.1457, 0.5931], ["Zr", 0.3302, 0.0101, 0.7787], ["O", 0.2627, 0.5793, 0.938], ["Zr", 0.6264, 0.1018, 0.5164], ["O", 0.8679, 0.5116, 0.6032], ["O", 0.1608, 0.6796, 0.8781], ["Si", 0.4729, 0.6244, 0.6575], ["O", 0.3143, 0.1971, 0.6823], ["O", 0.6266, 0.9396, 0.8488], ["Zr", 0.217, 0.6194, 0.6979], ["O", 0.4119, 0.392, 0.6946], ["O", 0.5422, 0.8199, 0.5954], ["Zr", 0.7105, 0.6455, 0.7293], ["O", 0.4671, 0.4322, 0.4951], ["O", 0.0325, 0.0996, 0.8782], ["Zr", 0.442, 0.8025, 0.7341], ["Si", 0.5368, 0.6962, 0.5749], ["Si", 0.3371, 0.919, 0.936], ["O", 0.4372, 0.138, 0.7555], ["O", 0.4658, 0.5004, 0.9166], ["Zr", 0.126, 0.6784, 0.5374], ["Si", 0.2423, 0.0268, 0.5845], ["Si", 0.0912, 0.7313, 0.8404], ["O", 0.4847, 0.7083, 0.8662], ["O", 0.2428, 0.5752, 0.5514], ["O", 0.8085, 0.6579, 0.7749], ["O", 0.0, 0.4616, 0.8883], ["O", 0.9447, 0.1502, 0.5279], ["O", 0.4947, 0.2617, 0.611], ["Zr", 0.6056, 0.645, 0.9034], ["O", 0.9395, 0.3421, 0.4769], ["O", 0.1865, 0.408, 0.4824], ["Si", 0.4153, 0.082, 0.8743], ["O", 0.3394, 0.5942, 0.6597], ["O", 0.3735, 0.8617, 0.4583], ["O", 0.8677, 0.8976, 0.97], ["Si", 0.698, 0.9288, 0.7259], ["O", 0.3852, 0.1668, 0.9581], ["Si", 0.8503, 0.8862, 0.5143], ["Zr", 0.246, 0.1948, 0.933], ["Si", 0.1935, 0.6996, 0.9243], ["O", 0.8169, 0.1349, 0.6388], ["Zr", 0.8221, 0.6206, 0.834], ["Zr", 0.1902, 0.4173, 0.5394], ["Zr", 0.7504, 0.025, 0.8251], ["Si", 0.8994, 0.4798, 0.558], ["O", 0.4269, 0.4304, 0.9908], ["O", 0.3962, 0.9114, 0.9799], ["O", 0.891, 0.9466, 0.8309], ["O", 0.3587, 0.2298, 0.484], ["O", 0.8008, 0.1221, 0.8823], ["O", 0.7525, 0.9772, 0.5265], ["Si", 0.2736, 0.3947, 0.8309], ["O", 0.7601, 0.2242, 0.4968], ["Zr", 0.8519, 0.434, 0.9173]]}, "structure_after_r2scan": {"lattice_angstrom": [[11.81, 0.0, 0.0], [0.0, 11.81, 0.0], [0.0, 0.0, 33.344]], "sites_fractional": [["In", 0.0163, 0.0147, 0.4403], ["In", 0.2325, 0.2499, 0.4463], ["In", 0.0364, 0.4805, 0.453], ["In", 0.2349, 0.7477, 0.4456], ["In", 0.4857, 0.996, 0.4395], ["In", 0.7327, 0.2326, 0.4345], ["In", 0.5216, 0.5174, 0.4475], ["In", 0.7605, 0.7431, 0.4348], ["P", 0.1262, 0.3713, 0.3955], ["P", 0.3629, 0.1259, 0.3981], ["P", 0.1255, 0.8753, 0.3981], ["P", 0.3741, 0.6221, 0.4041], ["P", 0.6222, 0.382, 0.3986], ["P", 0.8806, 0.1253, 0.3964], ["P", 0.6263, 0.8713, 0.3988], ["P", 0.8927, 0.6083, 0.4024], ["In", 0.0007, 0.2517, 0.3522], ["In", 0.2505, 0.9991, 0.3533], ["In", 0.9975, 0.7469, 0.3553], ["In", 0.2546, 0.5001, 0.3551], ["In", 0.4945, 0.248, 0.3555], ["In", 0.7502, 0.9972, 0.354], ["In", 0.496, 0.7457, 0.3557], ["In", 0.7547, 0.5029, 0.3549], ["P", 0.125, 0.125, 0.3099], ["P", 0.375, 0.375, 0.3099], ["P", 0.125, 0.625, 0.3099], ["P", 0.375, 0.875, 0.3099], ["P", 0.625, 0.125, 0.3099], ["P", 0.875, 0.375, 0.3099], ["P", 0.625, 0.625, 0.3099], ["P", 0.875, 0.875, 0.3099], ["In", 0.0, 0.0, 0.2656], ["In", 0.25, 0.25, 0.2656], ["In", 0.0, 0.5, 0.2656], ["In", 0.25, 0.75, 0.2656], ["In", 0.5, 0.0, 0.2656], ["In", 0.75, 0.25, 0.2656], ["In", 0.5, 0.5, 0.2656], ["In", 0.75, 0.75, 0.2656], ["P", 0.125, 0.375, 0.2214], ["P", 0.375, 0.125, 0.2214], ["P", 0.125, 0.875, 0.2214], ["P", 0.375, 0.625, 0.2214], ["P", 0.625, 0.375, 0.2214], ["P", 0.875, 0.125, 0.2214], ["P", 0.625, 0.875, 0.2214], ["P", 0.875, 0.625, 0.2214], ["In", 0.0, 0.25, 0.1771], ["In", 0.25, 0.0, 0.1771], ["In", 0.0, 0.75, 0.1771], ["In", 0.25, 0.5, 0.1771], ["In", 0.5, 0.25, 0.1771], ["In", 0.75, 0.0, 0.1771], ["In", 0.5, 0.75, 0.1771], ["In", 0.75, 0.5, 0.1771], ["P", 0.125, 0.125, 0.1328], ["P", 0.375, 0.375, 0.1328], ["P", 0.125, 0.625, 0.1328], ["P", 0.375, 0.875, 0.1328], ["P", 0.625, 0.125, 0.1328], ["P", 0.875, 0.375, 0.1328], ["P", 0.625, 0.625, 0.1328], ["P", 0.875, 0.875, 0.1328], ["In", 0.9982, 0.0031, 0.0879], ["In", 0.2435, 0.2591, 0.0877], ["In", 0.9993, 0.5047, 0.0863], ["In", 0.2483, 0.7535, 0.0878], ["In", 0.5017, 0.9971, 0.0905], ["In", 0.7536, 0.2468, 0.0896], ["In", 0.5007, 0.4981, 0.0873], ["In", 0.7504, 0.7501, 0.0885], ["P", 0.1202, 0.3817, 0.0384], ["P", 0.3722, 0.1217, 0.0502], ["P", 0.1171, 0.8741, 0.0437], ["P", 0.3849, 0.6404, 0.0429], ["P", 0.6161, 0.3529, 0.0466], ["P", 0.878, 0.1313, 0.0423], ["P", 0.6313, 0.8818, 0.045], ["P", 0.8741, 0.6338, 0.041], ["In", 0.9847, 0.2544, 0.9916], ["In", 0.2321, 0.0189, 0.0059], ["In", 0.9811, 0.7781, 0.9938], ["In", 0.2726, 0.4974, 0.0034], ["In", 0.5103, 0.1953, 0.9985], ["In", 0.7649, 0.9921, 0.9991], ["In", 0.5053, 0.7738, 0.998], ["In", 0.7475, 0.4843, 0.0111], ["O", 0.9092, 0.9019, 0.4691], ["O", 0.4149, 0.039, 0.8248], ["O", 0.5359, 0.0257, 0.6424], ["O", 0.6777, 0.6911, 0.8466], ["O", 0.1848, 0.3818, 0.6892], ["O", 0.552, 0.5404, 0.6844], ["O", 0.6708, 0.1748, 0.8095], ["Zr", 0.3949, 0.8518, 0.5181], ["O", 0.3313, 0.9314, 0.5645], ["O", 0.1353, 0.1645, 0.9802], ["O", 0.5576, 0.9295, 0.7126], ["Si", 0.9201, 0.1636, 0.8864], ["O", 0.7247, 0.9354, 0.7675], ["O", 0.3087, 0.6702, 0.7311], ["O", 0.5055, 0.5933, 0.6073], ["O", 0.3057, 0.476, 0.8614], ["O", 0.1352, 0.0385, 0.5537], ["O", 0.8728, 0.3446, 0.5519], ["Si", 0.2989, 0.3116, 0.6743], ["O", 0.0794, 0.7491, 0.5868], ["O", 0.9556, 0.1001, 0.7048], ["Zr", 0.0789, 0.841, 0.6333], ["O", 0.924, 0.8925, 0.5525], ["O", 0.1158, 0.8402, 0.8342], ["O", 0.5575, 0.314, 0.7647], ["O", 0.5638, 0.1938, 0.6909], ["O", 0.9448, 0.0957, 0.7857], ["Si", 0.0237, 0.3652, 0.8499], ["O", 0.2832, 0.7799, 0.9226], ["O", 0.7087, 0.7912, 0.6996], ["Zr", 0.4971, 0.1925, 0.8034], ["O", 0.2289, 0.4396, 0.7896], ["O", 0.4583, 0.7001, 0.5331], ["O", 0.4003, 0.8367, 0.7883], ["O", 0.0369, 0.5029, 0.5465], ["O", 0.1937, 0.9592, 0.6245], ["O", 0.5459, 0.2437, 0.5292], ["O", 0.6328, 0.5063, 0.9599], ["O", 0.3583, 0.3315, 0.5537], ["Si", 0.064, 0.375, 0.713], ["Si", 0.0892, 0.1428, 0.5267], ["Zr", 0.5672, 0.3674, 0.704], ["Zr", 0.8234, 0.0058, 0.5848], ["O", 0.5647, 0.7087, 0.7619], ["O", 0.0103, 0.4448, 0.8093], ["O", 0.836, 0.2521, 0.746], ["O", 0.5851, 0.7342, 0.9449], ["Zr", 0.6362, 0.1813, 0.632], ["O", 0.9538, 0.6824, 0.8457], ["Si", 0.5229, 0.4242, 0.9561], ["Zr", 0.6515, 0.1776, 0.912], ["Zr", 0.0382, 0.9907, 0.8265], ["O", 0.415, 0.9477, 0.8997], ["O", 0.5087, 0.9816, 0.5066], ["Si", 0.8858, 0.2677, 0.5117], ["Si", 0.3681, 0.2565, 0.5953], ["O", 0.7701, 0.4388, 0.8219], ["O", 0.1667, 0.0286, 0.7873], ["O", 0.0828, 0.5011, 0.737], ["O", 0.1258, 0.6382, 0.7997], ["O", 0.3419, 0.9338, 0.718], ["O", 0.654, 0.1017, 0.9665], ["O", 0.9324, 0.2621, 0.8504], ["O", 0.4834, 0.7409, 0.6696], ["O", 0.9265, 0.2317, 0.9286], ["O", 0.66, 0.642, 0.5557], ["O", 0.2249, 0.9887, 0.9429], ["Si", 0.3251, 0.4657, 0.9089], ["O", 0.9635, 0.39, 0.6819], ["O", 0.6991, 0.4475, 0.7348], ["O", 0.1309, 0.2575, 0.5472], ["O", 0.6204, 0.1093, 0.4542], ["O", 0.8346, 0.5502, 0.5228], ["Zr", 0.601, 0.8681, 0.6445], ["Si", 0.7303, 0.6357, 0.5149], ["O", 0.1244, 0.7241, 0.6735], ["Zr", 0.7282, 0.3289, 0.7821], ["O", 0.9446, 0.9531, 0.6435], ["O", 0.5164, 0.1475, 0.8752], ["O", 0.372, 0.2924, 0.8219], ["O", 0.6625, 0.6135, 0.473], ["O", 0.0939, 0.6919, 0.9575], ["O", 0.6883, 0.3421, 0.6546], ["O", 0.7703, 0.559, 0.8966], ["O", 0.8004, 0.5912, 0.6802], ["O", 0.098, 0.6356, 0.4749], ["O", 0.7235, 0.3178, 0.897], ["O", 0.5594, 0.2952, 0.9475], ["Zr", 0.5424, 0.7798, 0.824], ["O", 0.7871, 0.7602, 0.5032], ["Zr", 0.4387, 0.0725, 0.6944], ["Si", 0.441, 0.3126, 0.5118], ["Si", 0.112, 0.5099, 0.7858], ["O", 0.8704, 0.4018, 0.976], ["O", 0.7398, 0.8953, 0.6137], ["Si", 0.8755, 0.0453, 0.6711], ["O", 0.23, 0.7903, 0.5084], ["O", 0.1204, 0.1244, 0.4786], ["O", 0.0543, 0.2673, 0.7423], ["O", 0.759, 0.9997, 0.6921], ["O", 0.276, 0.3504, 0.9262], ["O", 0.6857, 0.1142, 0.5775], ["Si", 0.9483, 0.1739, 0.7466], ["Zr", 0.8245, 0.4513, 0.6552], ["O", 0.2856, 0.1219, 0.8783], ["O", 0.1532, 0.3172, 0.8486], ["O", 0.2927, 0.3332, 0.6259], ["O", 0.3103, 0.1343, 0.5916], ["Zr", 0.3179, 0.9868, 0.7768], ["O", 0.2648, 0.5644, 0.937], ["Zr", 0.627, 0.1023, 0.5156], ["O", 0.8719, 0.5076, 0.6021], ["O", 0.1502, 0.6575, 0.879], ["Si", 0.468, 0.6079, 0.6539], ["O", 0.3084, 0.1769, 0.6818], ["O", 0.6206, 0.9217, 0.8417], ["Zr", 0.2115, 0.5975, 0.6941], ["O", 0.3999, 0.3748, 0.6969], ["O", 0.5418, 0.8052, 0.5939], ["Zr", 0.7029, 0.6267, 0.7288], ["O", 0.4675, 0.4385, 0.4972], ["O", 0.0241, 0.0788, 0.878], ["Zr", 0.4345, 0.7831, 0.731], ["Si", 0.5366, 0.6832, 0.572], ["Si", 0.33, 0.9026, 0.9356], ["O", 0.4275, 0.1136, 0.7548], ["O", 0.4649, 0.4843, 0.9151], ["Zr", 0.1319, 0.6747, 0.5352], ["Si", 0.2432, 0.0169, 0.5838], ["Si", 0.0854, 0.7094, 0.8403], ["O", 0.4766, 0.6934, 0.8672], ["O", 0.2469, 0.5719, 0.5517], ["O", 0.8018, 0.6404, 0.7736], ["O", 0.9926, 0.4425, 0.8878], ["O", 0.9491, 0.1483, 0.5278], ["O", 0.4956, 0.2503, 0.6114], ["Zr", 0.6022, 0.6289, 0.9031], ["O", 0.9453, 0.3384, 0.4765], ["O", 0.1905, 0.4052, 0.483], ["Si", 0.4054, 0.0618, 0.8731], ["O", 0.3343, 0.5764, 0.6559], ["O", 0.3795, 0.8598, 0.4574], ["O", 0.8708, 0.8877, 0.9697], ["Si", 0.6942, 0.9125, 0.7225], ["O", 0.3828, 0.1492, 0.9578], ["Si", 0.8507, 0.8845, 0.5119], ["Zr", 0.2439, 0.1801, 0.9328], ["Si", 0.1896, 0.6813, 0.9243], ["O", 0.8225, 0.1275, 0.6363], ["Zr", 0.8141, 0.6018, 0.833], ["Zr", 0.1955, 0.4138, 0.5396], ["Zr", 0.7509, 0.0078, 0.822], ["Si", 0.9042, 0.4775, 0.5566], ["O", 0.4266, 0.4191, 0.9898], ["O", 0.3903, 0.8944, 0.9791], ["O", 0.8864, 0.9219, 0.8312], ["O", 0.3691, 0.2332, 0.4827], ["O", 0.7944, 0.103, 0.8804], ["O", 0.7543, 0.9765, 0.5241], ["Si", 0.2689, 0.3755, 0.8307], ["O", 0.7642, 0.2222, 0.4966], ["Zr", 0.8443, 0.4159, 0.9168]]}, "definitions": "The barrier for holes is the channel's valence edge less the insulator's, and that for electrons is the insulator's conduction edge less the channel's. By our own rule, the glass's valence edge passes over one filled level for every 20 anions, which in oxides usually puts it 0.2 to 0.7 eV under the highest, and with nitrogen can put it further. Its conduction edge passes over up to as many empty levels that are spread over fewer than ten atoms.", "run_times": ["r²SCAN and HSE06 on the channel's crystal in our DFT code (8 atoms): 28 s on 16 vCPUs (AMD EPYC).", "melt, quench and vibrations of the glass with PET-MAD, 6 runs (108 atoms): 3,154 to 3,234 s each on 4 vCPUs (AMD EPYC).", "r²SCAN relaxation of the glass in our DFT code, 6 runs (108 atoms): 109 to 678 s each on 16 vCPUs (AMD EPYC, Intel Xeon).", "levels of the glass in our DFT code, once with HSE06 and twice with dielectric-dependent PBE0, 6 runs (108 atoms): 219 to 726 s each on 16 vCPUs (AMD EPYC, Intel Xeon).", "melt and quench of the insulator on the channel with PET-MAD, 10 runs (250 atoms): 702 to 1,395 s each on 16 vCPUs (AMD EPYC, Intel Xeon).", "r²SCAN relaxation of the stack in our DFT code, 10 runs (250 atoms): 202 to 518 s each on 16 vCPUs (AMD EPYC, Intel Xeon)."]}